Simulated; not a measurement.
{"film": "porous organosilicate glass (SiCOH) with two methyl groups to three Si", "guest": "K", "charge": "+1", "method": "Plane-wave PAW DFT in our DFT code, at Γ, in fixed periodic cells with one added atom of the guest. Many starts were proposed by a learned potential, and r²SCAN found every structure here, with a cutoff of 330 eV, coarse grids and a held total spin. Energies are single points at those structures, with a free spin and the program's search for lower electronic states, in r²SCAN, r²SCAN+rVV10 and PBEsol at 570 eV, and in HSE06 and DD-PBE0 at 510 eV. (The cutoffs are smooth, and the program's warnings quote their upper ends, 10% higher.) Another method may prefer another site, spin or path than r²SCAN's. DD-PBE0 is PBE0 with 1/ε∞ of exact exchange, here 0.54. A full shell with a wide gap was tested for a magnetic state only in r²SCAN. There is no spin–orbit coupling, and no thermal or zero-point term. A cell's highest filled and lowest empty Kohn–Sham levels are given where they lie at the guest, shifted for its images, which can put them outside the gap.", "cells": "The film is modelled by 5 periodic cells, with no surface, which were chosen from 12 for a low energy and a wide gap. Each was built from chosen groups, with no dangling bond, by Wooten, Winer and Weaire's bond switching on our own rough springs, at a chosen 1.12 g/cm³ and around a pore about 1 nm wide, so its chemistry is assumed, and a deposited film has more defects. The learned potential PET-MAD-S 1.6 then relaxed each, with or without a brief anneal, and kept whichever of 50 or more local disturbances lowered it, and r²SCAN+rVV10 relaxed it to zero stress. This record uses 3 of them.", "check_against_measurements": "This film and charge haven't been checked. In the method's main check, which it missed, singly charged ions' barriers in SiO₂ and As₂Se₃ were about a quarter too low. Six looser comparisons were from 56% too low to 31% too high, and four disputed or doubtful measurements were missed by factors of 2 to 9.", "known_errors": "Cells' barriers scatter by a median 21% of their mean. A missed chain leaves a barrier too high, and a missed site too low. Searched twice as hard from another seed, 11 barriers under 2.8 eV moved by a mean of 7% (37% at worst). Higher ones are usually too high: 11 moved by a mean of 12% (39% at worst), mostly downwards. The RPA, at r²SCAN's structures, differed from 113 full shells' barriers by a mean of 4%, and VASP's r²SCAN from 14 barriers by 1%. In cells four times as large, 9 barriers at charge +1 moved by a mean of 1.4%, and 3 other saddles weren't found again. Real films have rarer and deeper traps, and other defects, than a few small cells do.", "film_alone": {"atoms_in_a_cell": {"Si": 27, "C": 18, "O": 45, "H": 54}, "density_g_per_cm3": 1.29, "r²SCAN_permittivity_at_Γ_as_a_median_of_three_cells": {"static": 2.59, "optical": 1.85}, "gap_at_Γ_eV": {"r²SCAN": 6.39, "r²SCAN+rVV10": 6.26, "PBEsol": 5.65, "HSE06": 7.02, "DD-PBE0": 10.24}}, "definitions": "A cell's barrier is the highest top on the lowest chain of hops found that takes the guest from its lowest site to a site at least 10 Å away, and counts from the lowest site. The search, in r²SCAN, pulled the guest from the low sites in many directions, ran elastic bands between some of them, converged the saddles that mattered, and relaxed to both sides of each. The other methods were run only at the first site and r²SCAN's one or two highest tops, so they can miss their own highest. It's that atom's own barrier, with no field and no other defect. The charge is the whole cell's, and the barrier has no correction for its images. The film's strain energy is that of its atoms as they stand, with the guest taken away, over the untouched film. Its lasting change compares the last site with the first, each emptied and relaxed. Two of the film's atoms count as bonded up to 0.33 Å over their covalent radii's sum, unless both are Si, Ge, B or P and they share two or more N, O or C neighbours. A bond is listed as broken or made only if their distance also changes by over 0.5 Å, and a metal's contacts with metals, Si or Ge aren't listed.", "this_charge's_mean_energy_over_the_stablest_at_mid-gap_eV": {"r²SCAN": 0.0, "HSE06": 0.0}, "mean_barrier_eV": {"r²SCAN": 0.53, "r²SCAN+rVV10": 0.6, "PBEsol": 0.52, "HSE06": 0.44, "DD-PBE0": 0.44}, "methods_spread_percent_of_r²SCAN's": 30, "methods_agree_on_the_cells'_order": true, "rates": {"about": "log₁₀ of the rate a second of such a move, from each method's mean barrier, with an assumed prefactor of 10¹³ a second, no field, and the film and the charge unchanged. An error of 0.2 eV is 1.5 powers of ten at 400 °C.", "100 °C": {"r²SCAN": 5.8, "r²SCAN+rVV10": 4.9, "PBEsol": 6.0, "HSE06": 7.1, "DD-PBE0": 7.1, "r²SCAN's_slowest_and_fastest_cells": [2.6, 8.3]}, "400 °C": {"r²SCAN": 9.0, "r²SCAN+rVV10": 8.5, "PBEsol": 9.1, "HSE06": 9.7, "DD-PBE0": 9.7, "r²SCAN's_slowest_and_fastest_cells": [7.2, 10.4]}}, "by_cell": {"cell 1": {"search": "113 pulls and 2 bands met 74 sites and 7 converged saddles, in 5,862 force calls, of which the last 3,711 gained little or nothing.", "barrier_eV": {"r²SCAN": 0.77, "r²SCAN+rVV10": 0.84, "PBEsol": 0.74, "HSE06": 0.7, "DD-PBE0": 0.71, "RPA on r²SCAN's orbitals, at Γ only, with a screening cutoff of 400 eV": 0.79}, "r²SCAN": {"lowest_site": {"film's_bonds_changed": "none", "neighbours_Å": "H 2.76, O 2.76, O 2.86, O 3.00, O 3.00, O 3.13, O 3.24", "guest's_Bader_charge_e": 0.91, "cell's_moment_μB": 0, "film's_strain_energy_eV": 0.38, "atoms_within_3.6_Å_of_the_guest_xyz": "H -0.93 1.93 -1.75; O 0.00 -2.74 -0.37; O -0.71 0.55 2.72; O -2.73 0.07 1.24; O 1.82 0.10 2.38; H -0.87 0.56 -2.90; O 2.02 0.19 -2.38; C -0.49 1.56 -2.68; O 1.03 -2.33 2.00; O 3.01 -1.39 0.58; Si 2.36 -1.40 2.06; Si 1.36 1.65 -2.71; O -2.05 -2.12 -1.87; Si -2.22 -0.07 2.79; Si 0.22 -3.41 1.09"}, "highest_top": {"distance_from_the_lowest_site_Å": 11.6, "film's_bonds_changed_since_then": "none", "neighbours_Å": "O 2.60, H 2.67, O 2.73, H 2.92, O 3.05", "guest's_Bader_charge_e": 0.92, "cell's_moment_μB": 0, "film's_strain_energy_eV": 0.46, "atoms_within_3.6_Å_of_the_guest_xyz": "O 2.44 -0.87 -0.25; H -1.68 1.89 0.87; O 1.11 2.33 -0.90; H 0.08 -2.91 -0.15; O 1.61 -1.53 2.09; C -1.15 2.84 0.79; Si 2.28 -2.17 0.74; Si -0.32 3.14 -0.85; O -1.18 2.44 -2.03; H -0.46 2.94 1.63; C 1.07 -3.34 0.00"}, "hops": [{"top_eV": 0.45, "top_is": "the highest point of a pull or a band, as no saddle converged", "neighbours_at_the_top_Å": "H 2.66, H 2.71, O 2.79, O 2.80, O 2.96, O 2.97, O 3.02", "next_site_eV": 0.28, "neighbours_there_Å": "O 2.73, O 2.77, O 2.84, O 3.21, O 3.25", "guest_moves_Å": 4.1, "film's_largest_move_Å": 2.6, "lesser_sites_passed": 1}, {"top_eV": 0.53, "neighbours_at_the_top_Å": "O 2.62, H 2.86, O 3.11", "next_site_eV": 0.18, "neighbours_there_Å": "H 2.71, O 2.71, O 2.75, O 2.96, O 3.06, O 3.22", "guest_moves_Å": 5.1, "film's_largest_move_Å": 2.7, "lesser_sites_passed": 2}, {"top_eV": 0.77, "neighbours_at_the_top_Å": "O 2.60, H 2.67, O 2.73, H 2.92, O 3.05", "next_site_eV": 0.56, "neighbours_there_Å": "O 2.66, H 2.66, O 2.84, O 2.85, O 2.99", "guest_moves_Å": 4.8, "film's_largest_move_Å": 2.3, "lesser_sites_passed": 3}], "film's_bonds_changed_at_the_end": "none", "lasting_change_in_the_film_eV": 0.11}}, "cell 2": {"search": "155 pulls and 6 bands met 41 sites and 15 converged saddles, in 4,792 force calls, of which the last 3,541 gained little or nothing.", "barrier_eV": {"r²SCAN": 0.35, "r²SCAN+rVV10": 0.41, "PBEsol": 0.34, "HSE06": 0.27, "DD-PBE0": 0.3}, "r²SCAN": {"lowest_site": {"film's_bonds_changed": "none", "neighbours_Å": "O 2.77, O 2.77, O 2.83, O 2.90, O 2.91", "guest's_Bader_charge_e": 0.91, "cell's_moment_μB": 0, "film's_strain_energy_eV": 0.31, "atoms_within_3.6_Å_of_the_guest_xyz": "O -1.06 2.01 1.58; O 2.23 -1.58 0.50; O 1.27 2.48 -0.50; O -2.69 1.07 -0.17; O 2.55 0.91 1.09; H 0.49 -2.01 -2.10; H 1.75 -0.79 -2.44; Si -2.09 2.46 0.41; C 1.56 -1.85 -2.24; Si 2.89 -0.58 1.61; O -1.24 3.13 -0.79; Si 2.65 2.38 0.40"}, "highest_top": {"distance_from_the_lowest_site_Å": 5.4, "film's_bonds_changed_since_then": "none", "neighbours_Å": "O 2.67, O 2.71", "guest's_Bader_charge_e": 0.95, "cell's_moment_μB": 0, "film's_strain_energy_eV": 0.21, "atoms_within_3.6_Å_of_the_guest_xyz": "O -1.80 0.34 -1.94; O 0.00 -1.40 -2.31; Si -1.21 -0.63 -3.11; O -0.99 2.79 -1.88; Si -2.34 1.89 -1.87"}, "hops": [{"top_eV": 0.3, "neighbours_at_the_top_Å": "O 2.68, O 3.21", "next_site_eV": 0.26, "neighbours_there_Å": "O 2.81, O 2.81, O 2.92", "guest_moves_Å": 3.8, "film's_largest_move_Å": 0.3}, {"top_eV": 0.35, "neighbours_at_the_top_Å": "O 2.67, O 2.71", "next_site_eV": 0.23, "neighbours_there_Å": "O 2.67, O 2.81, H 2.82, O 2.89", "guest_moves_Å": 3.5, "film's_largest_move_Å": 0.4}, {"top_eV": 0.34, "neighbours_at_the_top_Å": "H 2.57, O 2.63, H 2.65, O 2.78, H 2.80", "next_site_eV": 0.11, "neighbours_there_Å": "H 2.71, O 2.71, O 2.72, O 2.75, H 2.76, H 2.86, H 2.93, O 3.13", "guest_moves_Å": 3.3, "film's_largest_move_Å": 0.9, "lesser_sites_passed": 1}, {"top_eV": 0.25, "neighbours_at_the_top_Å": "O 2.70, O 2.70, H 2.73, O 2.76, H 2.79, O 3.08", "next_site_eV": 0.17, "neighbours_there_Å": "O 2.65, O 2.71, O 2.72, H 2.74, H 2.80, O 2.88, O 3.15", "guest_moves_Å": 3.3, "film's_largest_move_Å": 0.9, "lesser_sites_passed": 1}], "film's_bonds_changed_at_the_end": "none", "lasting_change_in_the_film_eV": 0.0}}, "cell 3": {"search": "116 pulls and 3 bands met 44 sites and 10 converged saddles, in 4,758 force calls, of which the last 3,680 gained little or nothing.", "barrier_eV": {"r²SCAN": 0.47, "r²SCAN+rVV10": 0.55, "PBEsol": 0.47, "HSE06": 0.33, "DD-PBE0": 0.33}, "r²SCAN": {"lowest_site": {"film's_bonds_changed": "none", "neighbours_Å": "O 2.76, O 2.83, O 2.84, O 2.88, O 2.96", "guest's_Bader_charge_e": 0.91, "cell's_moment_μB": 0, "film's_strain_energy_eV": 0.3, "atoms_within_3.6_Å_of_the_guest_xyz": "O -0.53 2.20 -1.58; O -1.25 -1.32 2.16; O 1.91 1.66 1.30; O -1.92 2.06 0.58; H 2.11 0.50 -2.00; O 1.02 -0.29 2.76; Si -0.54 -0.28 3.19; O -1.11 1.20 2.90; H -2.77 -1.75 -0.59; H -3.40 -0.32 0.26; H -2.23 -0.31 -2.62; Si -1.85 2.88 -0.84; Si 0.96 2.72 -2.03; C 1.89 1.29 -2.72; Si 2.24 0.80 2.66"}, "highest_top": {"distance_from_the_lowest_site_Å": 9.3, "film's_bonds_changed_since_then": "none", "neighbours_Å": "O 2.74, O 2.76", "guest's_Bader_charge_e": 0.94, "cell's_moment_μB": 0, "film's_strain_energy_eV": 0.27, "atoms_within_3.6_Å_of_the_guest_xyz": "O 1.23 -1.37 2.03; O 2.30 0.84 1.27; H 0.79 3.05 -0.44; H 0.18 1.40 -2.87; H -1.54 0.97 -2.64; H -1.73 -2.19 1.85; Si 2.32 -0.25 2.50"}, "hops": [{"top_eV": 0.25, "neighbours_at_the_top_Å": "O 2.71, H 2.90, O 2.90, O 2.98, O 3.27", "next_site_eV": 0.08, "neighbours_there_Å": "O 2.73, O 2.82, O 2.86, O 3.22", "guest_moves_Å": 3.7, "film's_largest_move_Å": 0.6}, {"top_eV": 0.26, "neighbours_at_the_top_Å": "O 2.77, O 2.92, O 2.95", "next_site_eV": 0.14, "neighbours_there_Å": "O 2.69, O 2.74, O 2.92", "guest_moves_Å": 5.9, "film's_largest_move_Å": 1.1, "lesser_sites_passed": 1}, {"top_eV": 0.27, "top_is": "the highest point of a pull or a band, as no saddle converged", "neighbours_at_the_top_Å": "O 2.64, O 2.66, H 2.69, O 3.16", "next_site_eV": 0.07, "neighbours_there_Å": "O 2.68, H 2.77, O 2.82, O 2.88, O 2.93", "guest_moves_Å": 2.0, "film's_largest_move_Å": 1.6}, {"top_eV": 0.47, "neighbours_at_the_top_Å": "O 2.74, O 2.76", "next_site_eV": 0.41, "neighbours_there_Å": "O 2.73, O 2.77", "guest_moves_Å": 4.5, "film's_largest_move_Å": 0.8}], "film's_bonds_changed_at_the_end": "none", "lasting_change_in_the_film_eV": 0.0}}}, "run_times": ["further relaxations at one charge, in r²SCAN at the searches' cutoff, in our DFT code, 3 runs (145 atoms): 948 to 1,199 s each on 8 vCPUs (AMD EPYC, Intel Xeon).", "a stretch of the search for hops, in r²SCAN at the searches' cutoff, in our DFT code, 7 runs (145 atoms): 1,379 to 8,205 s each on 8 vCPUs (AMD EPYC).", "single points in r²SCAN, with the search for lower states, in our DFT code, 9 runs (144 to 145 atoms): 104 to 980 s each on 8 vCPUs (AMD EPYC, Intel Xeon).", "single points in r²SCAN, then r²SCAN+rVV10, then PBEsol, with the search for lower states, in our DFT code, 8 runs (145 atoms): 73 to 237 s each on 8 vCPUs (AMD EPYC, Intel Xeon).", "single points in HSE06, then DD-PBE0, with the search for lower states, in our DFT code, 8 runs (145 atoms): 15 to 18 s each on one H200.", "relaxations of the film with the guest taken out, in r²SCAN at the searches' cutoff, in our DFT code, 3 runs (144 atoms): 168 to 227 s each on 4 vCPUs (AMD EPYC).", "single point with r²SCAN, then the RPA, in our DFT code, 2 runs (145 atoms): 77 to 82 s each on one H200."]}